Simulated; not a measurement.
{"formula": "Y4FeGe8", "space_group": "Pmm2", "property": "magnetic ground state among collinear orders", "method": {"name": "r²SCAN", "program": "dft", "known_error": "On metals of V to Ni other than oxides and halides in our tests, it told rightly whether a magnet has a net moment or is an antiferromagnet in 82 of 96, made strong magnets' net moments 14% too large on average, and gave moments to 13 of 22 that have no magnetic order. Its competing phases and elements may have used any of our builds. Put on one zero, their energies agreed within 0.13 meV per atom in nine of ten, but about one magnetic run in fifty ended in another state."}, "notes": ["The moments are spins alone, and a site's is that within a sphere whose radius is about 0.4 of its atom's shortest bond.", "r²SCAN puts the magnetic metals Cr, Fe and Co too low in energy beside many of their compounds, so one that has been made can seem unstable, most of all where that element is among its competing phases.", "Plain r²SCAN's moments in the antiferromagnetic metals that we tested were about right where the measured ones are large, but 1 to 2 μB too high where those are about 2 μB or less. Plain r²SCAN also gives moments, small or large, to many metals that have no magnetic order."], "caution": "Some of these results are doubtful; see the notes after them.", "values": {"magnetic_order": "antiferromagnetic", "kind_of_order_is_decided_in_this_method": true, "net_moment_μB_per_formula_unit": 0.0, "site_moments_μB": {"Fe": [2.13, -2.13]}, "list_of_orders": [{"order": "the ground state's order (spins opposed in all of the Fe–Fe pairs at 3.95 Å, none at 4.12 Å and all at 16.37 Å)", "energy_meV_per_magnetic_atom": -77}, {"order": "spins opposed in all of the Fe–Fe pairs at 3.95 Å, none at 4.12 Å and none at 16.37 Å", "energy_meV_per_magnetic_atom": -73}, {"order": "spins opposed in none of the Fe–Fe pairs at 3.95 Å, all at 4.12 Å and none at 16.37 Å", "energy_meV_per_magnetic_atom": -36}, {"order": "spins opposed in all of the Fe–Fe pairs at 3.95 Å, all at 4.12 Å and none at 16.37 Å", "energy_meV_per_magnetic_atom": -32}, {"order": "parallel spins", "energy_meV_per_magnetic_atom": 0}]}, "structure": {"cell": {"a": 3.967, "b": 4.128, "c": 16.282}, "sites": [["Y", "1a", 0, 0, 0], ["Y", "1b", 0, 0.5, 0.4957], ["Y", "1c", 0.5, 0, 0.2093], ["Y", "1d", 0.5, 0.5, 0.7085], ["Fe", "1a", 0, 0, 0.791], ["Ge", "1a", 0, 0, 0.3562], ["Ge", "1a", 0, 0, 0.6464], ["Ge", "1b", 0, 0.5, 0.1555], ["Ge", "1b", 0, 0.5, 0.8613], ["Ge", "1c", 0.5, 0, 0.548], ["Ge", "1c", 0.5, 0, 0.8649], ["Ge", "1d", 0.5, 0.5, 0.0562], ["Ge", "1d", 0.5, 0.5, 0.349]], "relaxed_in": "r²SCAN", "starting_structure": "a calculated one from the Alexandria database"}, "ground_state": {"method": "r²SCAN", "program": "dft", "energy_above_hull_meV_per_atom": 38}, "notes_on_the_results": {"notes": ["By their coarse meshes of k-points, the list's energies can be several meV off.", "Spins are opposed in all of the Fe–Fe pairs at 3.97 Å and in none at 4.13 Å. The spins form alternating (101) layers, 3.9 Å apart.", "This is the lowest state found from 13 collinear starts. The list's distances and energies, per Fe, are from rougher runs with fewer k-points, on the structure relaxed from parallel spins. With the two compared states relaxed and with the full k-points, this state lies 64 meV per Fe below parallel spins. The list leaves out further states, from −31 up."]}}